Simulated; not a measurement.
{"formula": "TlZnInS3", "space_group": "P2_1/m", "property": "refractive index and optical absorption", "method": {"name": "r²SCAN+rVV10 by independent particles, moved to HSE06's gap, without excitons, local fields, phonons or spin–orbit coupling", "program": "dft", "known_error": "In our tests on 54 crystals with direct gaps over 1.2 eV, it missed the refractive index measured below the gap by 3% on average, while Abbe numbers were about a quarter too high, and absorption near the edge was often only half the measured."}, "notes": ["If p, d or f levels of Tl form a band edge, spin–orbit coupling mixes them, which can brighten a weak or forbidden transition, though not one that parity forbids, and can shrink the spread between polarisations.", "The onsets share the error of HSE06's gap. In our tests on 150 semiconductors to which it gave 1 to 4 eV, HSE06 missed the measured gap by 0.3 eV on average, and was up to about 1 eV too narrow in ionic ones.", "Coordinates of k are in the reciprocal axes of the conventional cell.", "The remaining notes are on the crystal's structure and ground state.", "The gap in r²SCAN+rVV10 is typically 20 to 30% too narrow, by our tests."], "caution": "Some of these results are doubtful; see the notes after them.", "values": {"refractive_index_at_long_wavelengths": 2.61, "electronic_permittivity": 6.8, "refractive_index_at_589_nm": 2.83, "refractive_index_at_589_nm_by_polarisation": {"at 28° from c": 2.74, "along b": 2.82, "at 11° from a": 2.94}, "birefringence_at_long_wavelengths": 0.119, "birefringence_at_589_nm": 0.202, "abbe_number": null, "onset_of_direct_absorption_at_1_per_μm_eV": 2.66, "onset_above_band_gap_eV": 0.49, "onset_of_direct_absorption_at_10_per_μm_eV": 3.14, "direct_absorption_at_589_nm_per_μm": 0, "efficiency_of_an_ideal_solar_cell_0.5_μm_thick_by_direct_absorption_percent": 7.7}, "structure": {"cell": {"a": 8.521, "b": 3.817, "c": 9.19, "beta": 106.61}, "sites": [["Tl", "2e", 0.2112, 0.25, 0.2379], ["Zn", "2e", 0.0825, 0.25, 0.6075], ["In", "2e", 0.6654, 0.25, 0.1265], ["S", "2e", 0.1228, 0.25, 0.8672], ["S", "2e", 0.5305, 0.25, 0.8359], ["S", "2e", 0.797, 0.25, 0.4632]], "relaxed_in": "r²SCAN+rVV10", "starting_structure": "a calculated one from the Alexandria database"}, "ground_state": {"method": "r²SCAN+rVV10", "program": "dft", "energy_above_hull_meV_per_atom": 75, "magnetic_order": "none"}, "notes_on_the_results": {"notes": ["Every transition is moved up by 0.43 eV, which makes the least direct gap 2.55 eV, as in HSE06. The band gap in HSE06 is 2.17 eV, and without phonons nothing is absorbed between the two.", "The transition across r²SCAN+rVV10's least direct gap, at a point near k = (0.46, 0, −0.38), is weak: its Kane energy 2|p|²/m is 0.57 eV, as a mean over polarisations. The first transition at that point whose mean Kane energy is 1 eV or more lies 0.20 eV higher.", "Some polarisation reaches 1 per μm at 2.57 eV, and at 3.00 eV all of them do, a spread of 0.43 eV. The first polarisation lies at 25° from a and the last along b, 90° apart.", "Up to 10 eV, the mean ε₂, smoothed by 0.1 eV, has a peak of 12 at 5.2 eV.", "The mean index rises by 0.2513 from 656 to 486 nm, for an Abbe number of 7.3, which doesn't count, since the crystal absorbs at or near those wavelengths.", "Sunlight (AM1.5G) offers 11.2 mA/cm² above the band gap of 2.17 eV, of which a film 500 nm thick on a mirror, with no reflection at its front, absorbs 4.5 by direct transitions. With only the radiative loss of a perfect absorber with that gap, a film's efficiency would be 7.7%. With so indirect a gap a real film also absorbs with a phonon's help, as silicon does, and could be far more efficient.", "Spin–orbit coupling, which is left out, narrows the least direct gap by 0.07 eV, and may move the onsets by as much."]}, "run_times": {"this_property": ["HSE06 single point with band energies (12 atoms, 48 k-points, bands at 10 k-points): 31 s on 16 vCPUs (Intel Xeon).", "r²SCAN+rVV10 single point with independent-particle optics (12 atoms, 60 k-points, 30-point k-mesh for the optics, 109 bands, k·p interpolation between the k-points): 25 s on 4 vCPUs (AMD EPYC).", "r²SCAN+rVV10 single point with independent-particle optics (12 atoms, 60 k-points, 1 k-point for the optics, 21 empty bands): 19 s on 4 vCPUs (AMD EPYC).", "Together these used 11 vCPU-minutes."]}}